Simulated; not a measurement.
{"conductor": "Ir (fcc)", "boundary": "Σ35 (513)[11-2] symmetric tilt boundary", "disorientation_deg": 34.0, "series": ["The resistance of grain boundaries in Ir (fcc): symmetric tilt about [11-2]", "The resistance of the Σ35 (513)[11-2] symmetric tilt boundary in cubic conductors"], "method": "Landauer transmission at zero bias between two semi-infinite perfect crystals, from plane-wave PAW DFT in our DFT code, in r²SCAN, PBEsol, LAK (the meta-GGA of Lebeda, Aschebrock and Kümmel) and PBEsol+SOC (with spin–orbit coupling), all on one structure. The junction's potential comes from a slab of 76 atoms, with about 15 Å or more of each crystal, k-points that span 38 Å or more, a Gaussian smearing of 0.1 eV and no search for lower electronic states. The program then solved that slab again with Fermi–Dirac occupations at 300 K, on k-points that it chose for an error of 1% in the resistance (202 inequivalent ones in r²SCAN, where the table of runs counts the first run's). Each crystal's potential comes from a bulk run of its own. The plane waves fade out smoothly around 570 eV in r²SCAN, 330 eV in PBEsol, 570 eV in LAK and 330 eV in PBEsol+SOC. The conductance per area, G, is averaged over the electrons' energies at 300 K, with the atoms at rest, and is summed over 752 inequivalent k-points in r²SCAN, which the program refined. With G₁ and G₂ the perfect crystals' ballistic conductances, the specific resistance is 1/G − (1/G₁ + 1/G₂)/2, a formula that takes the arriving electrons' directions to be randomised. 1 fΩ m² is 10⁻¹⁵ Ω m².", "structure_found_by": "The clean boundary is flat, ordered and at 0 K. 1,418 trials on interatomic potentials, ranked by the learned potential PET-MAD, proposed its forms. r²SCAN relaxed the best in a periodic bicrystal, whose boundaries are about 13 Å apart, and this is the lowest that ended soundly, or the simplest that ties with it. It was then set between two perfect crystals at r²SCAN's lattice, which were held at the offset of that bicrystal's grains, and r²SCAN relaxed the 20 Å between them again, in a slab with about 7 Å or more of each.", "tests": "On 15 ordered grain boundaries in 11 conductors, 25 Å of each crystal in the slab changed the resistance by at most 0.5%. Relaxing a region about 10 Å thicker around each of those boundaries changed its resistance by at most 2%. As a second code, SIESTA with TBtrans repeated 200 of our smaller ordered boundaries in PBEsol, on the same structures and by the same formula. Of those, 95 had a guest, and 183 were drawn at random. It gave no result on 2 more. Our DFT code's whole resistance differed from SIESTA's by a median 1.3%, and by at most 20%.", "lab_check": "This method missed its lab check. As a share of what measured polycrystals show for each boundary crossed, which is itself uncertain by up to twofold, the median resistance of clean coincidence boundaries was about 90% in Al, 20% in Cu and 20% in Ni. Against less certain measurements it was about 50% in Au and 80% in Mo. Aluminium's coherent twin resisted 9 times as much as in its one measurement, in each of two programs. Earlier studies by this method missed too, as real boundaries in bulk metals resisted more than the calculated ones.", "results": {"r²SCAN": {"specific_resistance_fOhm_m2": 0.514, "conductance_per_fOhm_m2": 0.9944, "perfect_crystal's_ballistic_conductance_per_fOhm_m2": 2.03, "percent_of_channels_reflected": 51.1, "program's_estimate_of_the_k_sum's_error_in_the_conductance_percent": 0.8}, "PBEsol": {"specific_resistance_fOhm_m2": 0.503, "conductance_per_fOhm_m2": 1.009, "perfect_crystal's_ballistic_conductance_per_fOhm_m2": 2.05, "percent_of_channels_reflected": 50.7, "program's_estimate_of_the_k_sum's_error_in_the_conductance_percent": 0.7}, "LAK": {"specific_resistance_fOhm_m2": 0.534, "conductance_per_fOhm_m2": 0.9672, "perfect_crystal's_ballistic_conductance_per_fOhm_m2": 2.0, "percent_of_channels_reflected": 51.6, "program's_estimate_of_the_k_sum's_error_in_the_conductance_percent": 0.8}, "PBEsol+SOC": {"specific_resistance_fOhm_m2": 0.527, "conductance_per_fOhm_m2": 0.9592, "perfect_crystal's_ballistic_conductance_per_fOhm_m2": 1.94, "percent_of_channels_reflected": 50.6, "program's_estimate_of_the_k_sum's_error_in_the_conductance_percent": 0.8}}, "range_across_methods_as_percent_of_their_mean": 6.0, "resistivity_that_one_such_boundary_across_a_line_every_10_nm_would_add_uOhm_cm": {"r²SCAN": 5.14, "PBEsol": 5.03, "LAK": 5.34, "PBEsol+SOC": 5.27}, "copper_calculated_likewise": {"boundary": "Σ35 (513)[11-2] symmetric tilt boundary", "specific_resistance_fOhm_m2": {"r²SCAN": 0.105, "PBEsol": 0.104, "LAK": 0.108}, "this_boundary's_over_that": {"r²SCAN": 4.9, "PBEsol": 4.8, "LAK": 4.9}}, "the_boundary": {"about": "In r²SCAN, for the clean boundary in the periodic bicrystal. A bond joins atoms within 3.28 Å. An atom is disturbed if its neighbours lie, as a root mean square, over a tenth of the shortest bond from their places in either grain.", "lattice_constants_A": [3.845, 3.845, 3.845], "energy_J_m2": 1.643, "excess_volume_A3_per_A2": 0.37, "repeat's_area_A2": 21.9, "the_boundary's_plane_is": "a glide plane", "disturbed_atoms_per_nm2": 36.6, "net_bonds_missing_per_nm2": 22.9, "shortest_distances_A": {"bicrystal": {"Ir–Ir": 2.55}, "bulk": {"Ir–Ir": 2.72}}}, "its_electrons": {"method": "r²SCAN", "percent_reflected_at_0.15_eV_below_the_Fermi_level_at_it_and_0.15_eV_above": [52, 51, 50], "least_and_most_Bader_charge_e": {"between_the_crystals": {"Ir": [-0.04, 0.03]}, "in_the_lower_crystal": {"Ir": 0.0}}}, "structure": {"repeat_in_the_plane_A": [[4.7091, 0.0, 0.0], [-0.7849, 4.6433, 0.0]], "lower_crystal": {"fills_the_heights_below_A": 2.783, "vectors_A": [[0.7849, -4.6433, 0.0], [4.7091, 0.0, 0.0], [2.3546, -1.194, 0.6499]], "atoms_A": [["Ir", 1.766, 3.482, 6.357]]}, "atoms_between_A": [["Ir", 0.987, 0.165, 3.1], ["Ir", 2.556, 3.616, 3.768], ["Ir", 0.201, 2.423, 4.399], ["Ir", 2.553, 1.228, 5.069], ["Ir", 0.205, 0.037, 5.696], ["Ir", 1.763, 3.482, 6.365], ["Ir", 4.135, 2.291, 7.009], ["Ir", 1.769, 1.096, 7.663], ["Ir", 3.341, 4.54, 8.28], ["Ir", 0.984, 3.351, 8.982], ["Ir", 3.354, 2.155, 9.593], ["Ir", 0.951, 0.957, 10.279], ["Ir", 2.585, 4.406, 10.834], ["Ir", 0.195, 3.243, 11.661], ["Ir", 2.513, 2.032, 12.093], ["Ir", 2.12, 4.353, 13.337], ["Ir", 0.587, 0.922, 13.768], ["Ir", 2.977, 2.084, 14.595], ["Ir", 0.559, 3.279, 15.151], ["Ir", 2.962, 4.476, 15.836], ["Ir", 1.376, 1.029, 16.448], ["Ir", 3.733, 2.218, 17.149], ["Ir", 1.377, 3.418, 17.767], ["Ir", 3.743, 4.612, 18.421], ["Ir", 2.156, 1.16, 19.065], ["Ir", -0.187, 2.359, 19.734], ["Ir", 2.161, 3.55, 20.36], ["Ir", 0.593, 0.102, 21.03], ["Ir", 2.949, 1.294, 21.661], ["Ir", 0.594, 2.486, 22.329]], "upper_crystal": {"fills_the_heights_above_A": 22.647, "vectors_A": [[-0.7849, 4.6433, 0.0], [-4.7091, 0.0, 0.0], [-2.3546, 1.194, 0.6499]], "atoms_A": [["Ir", 2.158, 1.161, 19.072]]}}, "run_times": ["r²SCAN relaxation between two leads, in our DFT code (52 atoms): 11 s on one H200.", "r²SCAN transmission in our DFT code (76 atoms): 212 s on one H200.", "PBEsol transmission in our DFT code (76 atoms): 116 s on one H200.", "LAK transmission in our DFT code (76 atoms): 197 s on one H200.", "PBEsol+SOC transmission in our DFT code (76 atoms): 510 s on one H200."]}